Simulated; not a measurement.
{"formula": "La3CuAl4", "space_group": "Pmmn", "property": "Bader charges", "method": {"name": "r²SCAN, with Bader's analysis of the density", "program": "our DFT code", "known_error": "In our tests on over 100 crystals, our DFT code's and VASP's mean charges of an element differed by 0.01 e in the median, and by about 0.3 e at most, in perchlorates, where our DFT code's match a calculation with all the electrons."}, "notes": ["Sites are numbered by element in the order of the structure's list, and are given only where an element's atoms differ by 0.05 e or more.", "A Bader charge is not an oxidation state: in a salt it's usually smaller, and in an alloy it also counts how the atoms share the space.", "Our own script averages the atoms' charges, and gives any maximum of the density on a bond between two like atoms of a non-metal or metalloid to those atoms.", "Electrons between the atoms, as in an electride, count as an atom's unless the density has a maximum there."], "values": {"mean_charges_e": {"La": 1.21, "Cu": -1.67, "Al": -0.49}, "charges_of_unlike_sites_e": {"La1": 1.3, "La2": 1.16, "Al1": -0.58, "Al2": -0.39}, "mean_basin_volumes_Å3": {"La": 26.0, "Cu": 22.8, "Al": 24.6}}, "structure": {"origin_choice": 2, "cell": {"a": 5.754, "b": 11.484, "c": 6.027}, "sites": [["La", "2a", 0.25, 0.25, 0.0415], ["La", "4e", 0.25, 0.5041, 0.6814], ["Cu", "2b", 0.25, 0.75, 0.819], ["Al", "4e", 0.25, 0.6252, 0.1692], ["Al", "4f", 0.0052, 0.25, 0.5276]], "relaxed_in": "r²SCAN", "starting_structure": "a calculated one from the Alexandria database"}, "ground_state": {"method": "r²SCAN", "program": "our DFT code", "energy_above_hull_meV_per_atom": 62, "magnetic_order": "none"}, "run_times": {"this_property": ["Our DFT code, r²SCAN single point with Bader charges (16 atoms, 216 k-points): 21 s on 16 vCPUs (Intel Xeon)."]}}